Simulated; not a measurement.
{"formula": "ScPd7Au4", "space_group": "P-1", "property": "relaxed structure and formation energy", "method": {"name": "r²SCAN", "program": "dft", "known_error": "On alloys and other crystals with few anions or none in our tests, it missed measured formation enthalpies by 0.05 eV per atom and volumes by 1.5% on average. Its competing phases and elements may have used any of our builds. Put on one zero, their energies agreed within 0.13 meV per atom in nine of ten, but about one magnetic run in fifty ended in another state."}, "notes": ["A learned potential took the relaxation's first steps, and DFT finished it. No distortion of lower symmetry was looked for, except any that an order of spins or orbitals brings, so the crystal may be unstable against one.", "The values with spin–orbit coupling rest on a further run, with no atom moved. All the others leave it out.", "The hull is built from a list of measured and predicted phases of these elements, in the same method. Most of those were relaxed by a learned potential and then loosely by DFT, which in a few left the potential's cell as it was.", "In our tests the cohesive energies of 22 transition metals missed by 0.4 eV per atom on average, and a compound carries its elements' errors in proportion.", "The states at the Fermi level are averaged over about 0.1 eV.", "A label such as Pd1 counts that element's sites, in the structure's order.", "The formation energy is relative to hcp Sc (ferromagnetic in r²SCAN, unlike the real metal; the moments lower that metal by about 40 meV per Sc atom), fcc Pd (ferromagnetic in r²SCAN, unlike the real metal; the moments lower that metal by about 10 meV per Pd atom) and fcc Au.", "Our list of phases has no other structure of this formula, so none was compared."], "structure": {"cell": {"a": 4.896, "b": 5.664, "c": 7.518, "alpha": 101.7, "beta": 109.12, "gamma": 90.35}, "sites": [["Sc", "1a", 0, 0, 0], ["Pd", "1c", 0, 0.5, 0], ["Pd", "2i", 0.0019, 0.6742, 0.674], ["Pd", "2i", 0.4963, 0.0799, 0.3277], ["Pd", "2i", 0.4986, 0.2487, 0.0003], ["Au", "2i", 0.001, 0.1702, 0.6671], ["Au", "2i", 0.4989, 0.5783, 0.3306]], "relaxed_in": "r²SCAN", "before_relaxation": {"source": "a calculated one from the Alexandria database", "space_group": "P-1", "cell": {"a": 4.926, "b": 5.745, "c": 7.575, "alpha": 101.85, "beta": 108.92, "gamma": 90.25}, "sites": [["Sc", "1a", 0, 0, 0], ["Pd", "1c", 0, 0.5, 0], ["Pd", "2i", 0.0018, 0.6738, 0.6742], ["Pd", "2i", 0.4971, 0.0804, 0.3276], ["Pd", "2i", 0.4988, 0.2484, 0.0006], ["Au", "2i", 0.0005, 0.1694, 0.667], ["Au", "2i", 0.4995, 0.579, 0.331]]}}, "values": {"formation_energy_eV_per_atom": -0.37, "energy_above_hull_meV_per_atom": 13, "cohesive_energy_eV_per_atom": 4.24, "band_gap_eV": 0.0, "states_at_fermi_level_per_eV_per_atom": 0.33, "unenhanced_sommerfeld_coefficient_mJ_per_K2_per_mol_of_atoms": 0.77, "density_g_per_cm3": 13.63, "volume_Å3_per_atom": 16.02, "magnetic_order": "none", "formation_energy_with_spin_orbit_eV_per_atom": -0.376, "band_gap_with_spin_orbit_eV": 0.0, "states_at_fermi_level_with_spin_orbit_per_eV_per_atom": 0.34, "dimensions_of_bonding": 3, "is_polar": false, "nearest_neighbours_Å": {"Sc–Pd": 2.76, "Pd–Pd": 2.78, "Pd–Au": 2.79}, "neighbours": {"Sc": "10 Pd at 2.76 to 2.84 Å and 2 Au at 2.86 Å [cuboctahedron]", "Pd1": "4 Au (2 at 2.80 and 2 at 2.81 Å), 6 Pd (2 at 2.82 and 4 at 2.83 Å) and 2 Sc at 2.83 Å [cuboctahedron]", "Pd2 and Pd3": "1 Sc at 2.76 to 2.79 Å, 5 Pd at 2.78 to 2.93 Å and 6 Au at 2.82 to 2.88 Å [cuboctahedron]", "Pd4": "7 Pd at 2.78 to 2.85 Å, 3 Au (1 at 2.79, 1 at 2.82 and 1 at 2.86 Å) and 2 Sc at 2.81 and 2.84 Å [cuboctahedron]", "Au1": "8 Pd at 2.80 to 2.87 Å, 3 Au (1 at 2.82 and 2 at 2.84 Å) and 1 Sc at 2.86 Å [cuboctahedron]", "Au2": "9 Pd at 2.79 to 2.88 Å and 3 Au (1 at 2.82, 1 at 2.84 and 1 at 2.86 Å) [cuboctahedron]"}, "lowest_mixture_of_other_formulas": [{"formula": "ScPd6Au2", "space_group": "P4_2/mnm", "share_of_atoms": 0.5, "formation_energy_eV_per_atom": -0.469, "structure_is_from": "Alexandria"}, {"formula": "ScPd6Au5", "space_group": "Immm", "share_of_atoms": 0.333, "formation_energy_eV_per_atom": -0.39, "structure_is_from": "Alexandria"}, {"formula": "PdAu", "space_group": "I4_1/amd", "share_of_atoms": 0.167, "formation_energy_eV_per_atom": -0.111, "structure_is_from": "our own calculations"}], "energy_above_that_mixture_meV_per_atom": 13}, "notes_on_the_results": {"notes": ["The relaxed crystal is itself among the listed phases, one from Alexandria.", "No lower state came from starting with parallel spins."]}, "run_times": {"relaxation_and_ground_state": ["The learned potential PET-MAD, first guess at the structure, which DFT may not use (12 atoms): 19 s on 4 vCPUs (AMD EPYC).", "r²SCAN single point (12 atoms, 48 k-points, spin-polarised): 25 s on 4 vCPUs (AMD EPYC).", "r²SCAN single point, 4 runs (12 atoms): from 10 s (200 k-points, light settings) to 23 s (480 k-points) on 16 vCPUs (AMD EPYC), summing to 67 s.", "r²SCAN relaxation, 2 runs (12 atoms): 34 s (240 k-points, 6 steps) and 37 s (480 k-points, 4 steps) on 16 vCPUs (AMD EPYC).", "r²SCAN single point with band energies (12 atoms, 240 k-points, bands at 665 k-points): 38 s on 16 vCPUs (AMD EPYC).", "r²SCAN single point with density of states (12 atoms, 96 k-points, 768-point k-mesh for the density of states): 20 s on 16 vCPUs (AMD EPYC).", "r²SCAN+SOC single point with density of states (12 atoms, 96 k-points, 768-point k-mesh for the density of states): 69 s on 16 vCPUs (AMD EPYC).", "Together these used 74 vCPU-minutes."]}}